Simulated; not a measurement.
{"material": "Fe(110) on PdCoO₂(01−11) (delafossite structure)", "family": "metal films on metallic oxides", "design": {"metal": "Fe(110)", "substrate": "PdCoO2(01-11)"}, "interface": "Fe(110) on PdCoO₂(01−11) (delafossite structure)", "metal_structure": "bcc", "model": "A clean film on a clean face, at 0 K. It is strained to a common cell with at least six of its atoms to a layer, and never to a smaller one or a multiple of that, even where the two lattices match, so it usually meets the face at many different sites. The work of adhesion is the work to part them, or twice the metal's surface energy if that is less. The contact angle follows from it by the Young–Dupré equation.", "method": "r²SCAN+rVV10 with PAW at 450 eV, in the DFT code. The learned potential PET-MAD searched for the face's reconstruction and the film's placing, and DFT relaxed the lowest that it found, with the ceramic's lower half held and the film's outer layers rigid. There is no dipole correction. Each material's crystal and surface energy, and an insulator's band edges, were calculated once beforehand, and aren't among this design's timed runs.", "check_against_measurements": {"summary": "No measurement of wetting was found for these crystals, so the values are unchecked. On insulating oxides and halides, the same method's changes were 0.73 J/m² off, against 0.84 for predicting none.", "properties": {}}, "warnings": ["To fit the cell, the film is strained by over 7% in one direction, far more than a thick film would hold. The work to part is that strained film's, while the metal's surface energy, which sets the contact angle and caps the work of adhesion, is the unstrained one.", "PET-MAD has no spin and distorts iron films, so this placing is little better than random. A defect left in the film can lower the work by about 0.25 J/m².", "The pair was screened for reactions by a potential with no spin, which can miss this metal's."], "caution": "Some of these results are doubtful; see the notes after them.", "work_of_adhesion_J_per_m2": 3.07, "work_to_part_J_per_m2": 3.07, "work_to_part_before_sides_relax_J_per_m2": 3.77, "work_to_part_by_PET_MAD_J_per_m2": 3.27, "given_back_as_sides_relax_J_per_m2": {"film": 0.29, "ceramic": 0.41}, "contact_angle_degrees": 85, "metal_surface_energy_J_per_m2": 2.84, "ceramic_surface_energy_mean_of_both_faces_J_per_m2": 2.19, "first_layer_above_highest_ceramic_atom_angstrom": 1.33, "first_layer_to_nearest_ceramic_atom": {"Fe–Co": {"least_angstrom": 2.49, "mean_angstrom": 3.16, "film_atoms": 18, "film_atoms_near_the_least": 7, "near_means_within_angstrom": 0.35}, "Fe–O": {"least_angstrom": 1.86, "mean_angstrom": 2.42, "film_atoms": 18, "film_atoms_near_the_least": 8, "near_means_within_angstrom": 0.35}, "Fe–Pd": {"least_angstrom": 2.36, "mean_angstrom": 3.0, "film_atoms": 18, "film_atoms_near_the_least": 6, "near_means_within_angstrom": 0.35}}, "in_the_top_angstrom_of_a_cell_of_the_bare_face": "3 O, 1 Pd and 1 Co", "area_angstrom2": 100.7, "film_principal_strains": [0.0755, -0.0976], "angle_as_laid_between_film_shortest_in_plane_bond_and_face_shortest_repeat_degrees": 25.2, "k_mesh": [5, 2, 1], "crystals": ["PdCoO₂ is indexed in R-3m, with a = 2.814 Å, c = 17.721 Å, as DFT relaxed it. It started from the Materials Project's entry mp-18919, which PET-MAD relaxed first."], "structure_relaxed_by_PET_MAD": {"cell_angstrom": [[0.441, -5.61, 0.0], [17.722, 2.805, 0.0], [0.0, 0.0, 26.936]], "elements": ["Co", "Co", "O", "O", "Pd", "Pd", "O", "O", "Co", "Co", "O", "O", "Pd", "Pd", "O", "O", "Co", "Co", "O", "O", "Pd", "Pd", "O", "O", "Co", "Co", "O", "O", "Pd", "Pd", "O", "O", "Co", "Co", "O", "O", "Pd", "Pd", "O", "O", "Co", "Co", "O", "O", "Pd", "Pd", "O", "O", "Co", "Co", "O", "O", "Pd", "Pd", "O", "O", "Co", "Co", "O", "O", "Pd", "Pd", "O", "O", "Co", "Co", "O", "O", "Pd", "Pd", "O", "O", "Co", "Co", "O", "O", "Pd", "Pd", "O", "O", "Co", "Co", "O", "O", "Pd", "Pd", "O", "O", "Fe", "Fe", "Fe", "Fe", "Fe", "Fe", "Fe", "Fe", "Fe", "Fe", "Fe", "Fe", "Fe", "Fe", "Fe", "Fe", "Fe", "Fe", "Fe", "Fe", "Fe", "Fe", "Fe", "Fe", "Fe", "Fe", "Fe", "Fe", "Fe", "Fe", "Fe", "Fe", "Fe", "Fe", "Fe", "Fe", "Fe", "Fe", "Fe", "Fe", "Fe", "Fe", "Fe", "Fe", "Fe", "Fe", "Fe", "Fe", "Fe", "Fe", "Fe", "Fe", "Fe", "Fe", "Fe", "Fe", "Fe", "Fe", "Fe", "Fe", "Fe", "Fe", "Fe", "Fe", "Fe", "Fe", "Fe", "Fe", "Fe", "Fe", "Fe", "Fe"], "positions_angstrom": [[10.095, -3.438, 6.408], [9.874, -0.633, 6.408], [14.155, 1.113, 6.125], [14.376, -1.692, 6.125], [12.182, 0.959, 6.102], [12.403, -1.846, 6.102], [10.279, 0.81, 5.5], [10.499, -1.995, 5.5], [15.427, -3.02, 6.813], [15.206, -0.215, 6.813], [2.64, -4.026, 6.949], [2.419, -1.221, 6.949], [0.71, -4.178, 7.269], [0.489, -1.373, 7.269], [16.212, 1.275, 7.46], [16.433, -1.53, 7.46], [3.272, 0.257, 7.627], [3.492, -2.548, 7.627], [8.735, -3.546, 7.639], [8.515, -0.741, 7.639], [6.742, -3.703, 8.017], [6.521, -0.898, 8.017], [4.74, -3.861, 8.253], [4.52, -1.056, 8.253], [9.407, 0.741, 8.374], [9.628, -2.064, 8.374], [14.743, -3.074, 8.519], [14.523, -0.269, 8.519], [12.751, -3.23, 8.736], [12.531, -0.425, 8.736], [10.791, -3.384, 9.066], [10.571, -0.579, 9.066], [15.473, 1.217, 9.197], [15.693, -1.588, 9.197], [2.63, 0.207, 9.355], [2.851, -2.598, 9.355], [0.662, 0.052, 9.616], [0.883, -2.753, 9.616], [16.857, -2.908, 9.886], [16.636, -0.103, 9.886], [4.02, -3.917, 10.017], [3.799, -1.112, 10.017], [8.685, 0.683, 10.148], [8.906, -2.122, 10.148], [6.719, 0.536, 10.499], [6.94, -2.269, 10.514], [4.742, 0.386, 10.76], [4.954, -2.424, 10.775], [10.059, -3.471, 10.864], [9.834, -0.664, 10.872], [14.682, 1.171, 10.901], [14.906, -1.635, 10.899], [12.711, 0.976, 11.191], [12.936, -1.828, 11.182], [10.763, 0.803, 11.588], [10.991, -1.994, 11.565], [16.073, -2.948, 11.551], [15.856, -0.141, 11.548], [3.326, -3.933, 11.807], [3.103, -1.126, 11.797], [1.317, -4.096, 11.876], [1.092, -1.289, 11.87], [16.817, 1.344, 12.167], [17.045, -1.452, 12.15], [4.058, 0.382, 12.552], [4.276, -2.447, 12.558], [9.342, -3.604, 12.665], [9.124, -0.801, 12.696], [7.383, -3.65, 13.059], [7.166, -0.851, 13.098], [5.426, -3.736, 13.352], [5.194, -0.944, 13.289], [10.024, 0.668, 13.428], [10.253, -2.153, 13.385], [15.29, -2.976, 13.259], [15.09, -0.176, 13.258], [13.357, -3.262, 13.628], [13.172, -0.47, 13.579], [11.404, -3.487, 14.071], [11.199, -0.667, 14.164], [16.004, 1.331, 13.91], [16.233, -1.487, 13.893], [3.273, 0.22, 14.262], [3.715, -2.436, 14.49], [1.278, 0.143, 14.079], [1.463, -2.625, 14.06], [17.44, -2.786, 14.352], [17.18, -0.003, 14.436], [19.184, -3.662, 16.222], [20.918, -5.277, 16.043], [22.755, -3.694, 15.143], [21.508, -7.735, 16.027], [23.327, -6.054, 15.539], [25.146, -4.362, 15.78], [26.948, -2.744, 15.832], [24.696, -2.082, 15.536], [26.874, -6.002, 15.539], [28.675, -4.401, 15.697], [30.55, -2.944, 15.864], [32.364, -1.434, 15.812], [29.256, -6.746, 15.868], [31.188, -5.316, 16.041], [32.985, -3.821, 15.985], [34.944, -2.326, 16.134], [34.706, -5.571, 15.915], [18.919, -6.832, 16.036], [17.552, -3.486, 17.819], [18.938, -5.35, 17.755], [20.924, -3.789, 17.734], [19.927, -7.602, 17.787], [21.887, -6.187, 17.733], [23.531, -4.534, 17.504], [25.388, -2.881, 17.614], [23.485, -7.844, 17.251], [25.202, -6.178, 17.334], [27.004, -4.555, 17.43], [28.754, -2.928, 17.513], [30.59, -1.448, 17.588], [27.644, -6.864, 17.614], [29.538, -5.292, 17.693], [31.471, -3.76, 17.777], [33.332, -2.232, 17.738], [32.894, -5.544, 17.612], [34.763, -4.036, 17.651], [19.163, -3.606, 19.417], [20.319, -5.632, 19.417], [22.19, -4.074, 19.417], [21.475, -7.658, 19.417], [23.346, -6.1, 19.417], [25.218, -4.542, 19.417], [27.089, -2.983, 19.417], [24.061, -2.516, 19.417], [26.374, -6.567, 19.417], [28.245, -5.009, 19.417], [30.116, -3.451, 19.417], [31.987, -1.892, 19.417], [29.401, -7.035, 19.417], [31.272, -5.476, 19.417], [33.143, -3.918, 19.417], [35.014, -2.36, 19.417], [34.299, -5.944, 19.417], [18.448, -7.191, 19.417], [17.649, -3.373, 21.436], [18.806, -5.398, 21.436], [20.677, -3.84, 21.436], [19.962, -7.424, 21.436], [21.833, -5.866, 21.436], [23.704, -4.308, 21.436], [25.575, -2.749, 21.436], [22.989, -7.892, 21.436], [24.86, -6.334, 21.436], [26.731, -4.775, 21.436], [28.602, -3.217, 21.436], [30.473, -1.658, 21.436], [27.887, -6.801, 21.436], [29.758, -5.243, 21.436], [31.63, -3.684, 21.436], [33.501, -2.126, 21.436], [32.786, -5.71, 21.436], [34.657, -4.152, 21.436]]}, "structure_relaxed_by_DFT": {"cell_angstrom": [[0.441, -5.61, 0.0], [17.722, 2.805, 0.0], [0.0, 0.0, 26.936]], "elements": ["Co", "Co", "O", "O", "Pd", "Pd", "O", "O", "Co", "Co", "O", "O", "Pd", "Pd", "O", "O", "Co", "Co", "O", "O", "Pd", "Pd", "O", "O", "Co", "Co", "O", "O", "Pd", "Pd", "O", "O", "Co", "Co", "O", "O", "Pd", "Pd", "O", "O", "Co", "Co", "O", "O", "Pd", "Pd", "O", "O", "Co", "Co", "O", "O", "Pd", "Pd", "O", "O", "Co", "Co", "O", "O", "Pd", "Pd", "O", "O", "Co", "Co", "O", "O", "Pd", "Pd", "O", "O", "Co", "Co", "O", "O", "Pd", "Pd", "O", "O", "Co", "Co", "O", "O", "Pd", "Pd", "O", "O", "Fe", "Fe", "Fe", "Fe", "Fe", "Fe", "Fe", "Fe", "Fe", "Fe", "Fe", "Fe", "Fe", "Fe", "Fe", "Fe", "Fe", "Fe", "Fe", "Fe", "Fe", "Fe", "Fe", "Fe", "Fe", "Fe", "Fe", "Fe", "Fe", "Fe", "Fe", "Fe", "Fe", "Fe", "Fe", "Fe", "Fe", "Fe", "Fe", "Fe", "Fe", "Fe", "Fe", "Fe", "Fe", "Fe", "Fe", "Fe", "Fe", "Fe", "Fe", "Fe", "Fe", "Fe", "Fe", "Fe", "Fe", "Fe", "Fe", "Fe", "Fe", "Fe", "Fe", "Fe", "Fe", "Fe", "Fe", "Fe", "Fe", "Fe", "Fe", "Fe"], "positions_angstrom": [[10.095, -3.438, 6.408], [9.874, -0.633, 6.408], [14.155, 1.113, 6.125], [14.376, -1.692, 6.125], [12.182, 0.959, 6.102], [12.403, -1.846, 6.102], [10.279, 0.81, 5.5], [10.499, -1.995, 5.5], [15.427, -3.02, 6.813], [15.206, -0.215, 6.813], [2.64, -4.026, 6.949], [2.419, -1.221, 6.949], [0.71, -4.178, 7.269], [0.489, -1.373, 7.269], [16.212, 1.275, 7.46], [16.433, -1.53, 7.46], [3.272, 0.257, 7.627], [3.492, -2.548, 7.627], [8.735, -3.546, 7.639], [8.515, -0.741, 7.639], [6.742, -3.703, 8.017], [6.521, -0.898, 8.017], [4.74, -3.861, 8.253], [4.52, -1.056, 8.253], [9.407, 0.741, 8.374], [9.628, -2.064, 8.374], [14.743, -3.074, 8.519], [14.523, -0.269, 8.519], [12.751, -3.23, 8.736], [12.531, -0.425, 8.736], [10.791, -3.384, 9.066], [10.571, -0.579, 9.066], [15.473, 1.217, 9.197], [15.693, -1.588, 9.197], [2.63, 0.207, 9.355], [2.851, -2.598, 9.355], [0.662, 0.052, 9.616], [0.883, -2.753, 9.616], [16.857, -2.908, 9.886], [16.636, -0.103, 9.886], [4.02, -3.917, 10.017], [3.799, -1.112, 10.017], [8.685, 0.683, 10.148], [8.906, -2.122, 10.148], [6.717, 0.536, 10.46], [6.937, -2.271, 10.469], [4.747, 0.381, 10.738], [4.964, -2.426, 10.744], [10.056, -3.456, 10.854], [9.835, -0.649, 10.856], [14.682, 1.161, 10.897], [14.903, -1.642, 10.897], [12.707, 0.983, 11.165], [12.929, -1.815, 11.174], [10.767, 0.827, 11.541], [10.984, -1.975, 11.548], [16.073, -2.958, 11.552], [15.855, -0.154, 11.55], [3.313, -3.949, 11.779], [3.094, -1.142, 11.778], [1.303, -4.106, 11.861], [1.085, -1.294, 11.87], [16.817, 1.341, 12.164], [17.041, -1.471, 12.159], [4.048, 0.347, 12.532], [4.258, -2.457, 12.533], [9.325, -3.549, 12.644], [9.103, -0.736, 12.642], [7.36, -3.648, 13.009], [7.133, -0.842, 12.976], [5.403, -3.769, 13.285], [5.177, -0.971, 13.266], [9.995, 0.729, 13.39], [10.211, -2.075, 13.373], [15.297, -3.012, 13.25], [15.081, -0.201, 13.248], [13.348, -3.243, 13.567], [13.14, -0.43, 13.594], [11.386, -3.396, 14.072], [11.17, -0.612, 14.131], [15.999, 1.289, 13.91], [16.209, -1.52, 13.917], [3.245, 0.26, 14.22], [3.463, -2.505, 14.293], [1.259, 0.151, 14.056], [1.434, -2.64, 14.049], [17.418, -2.809, 14.512], [17.209, -0.038, 14.433], [19.068, -3.8, 16.155], [20.753, -5.51, 16.107], [22.59, -3.864, 15.388], [21.41, -7.762, 16.007], [23.244, -6.249, 15.302], [25.112, -4.614, 15.606], [26.955, -2.974, 15.702], [24.441, -2.343, 15.668], [26.65, -6.375, 15.646], [28.412, -4.798, 15.872], [30.224, -3.24, 15.902], [32.137, -1.692, 15.819], [29.226, -6.946, 15.844], [31.116, -5.425, 15.968], [32.908, -3.92, 15.909], [34.77, -2.439, 16.142], [34.441, -5.765, 16.064], [18.741, -7.007, 16.033], [17.657, -3.319, 18.023], [18.862, -5.36, 17.99], [20.814, -3.806, 17.944], [20.053, -7.373, 18.001], [22.018, -5.837, 17.976], [23.799, -4.245, 17.776], [25.632, -2.666, 17.857], [23.12, -7.854, 17.786], [24.912, -6.263, 17.73], [26.747, -4.697, 17.819], [28.601, -3.117, 17.876], [30.478, -1.566, 17.891], [27.895, -6.71, 17.89], [29.747, -5.155, 17.95], [31.606, -3.599, 17.941], [33.441, -2.051, 18.004], [32.779, -5.618, 17.928], [34.659, -4.082, 17.965], [19.201, -3.535, 19.952], [20.357, -5.561, 19.952], [22.228, -4.002, 19.952], [21.513, -7.586, 19.952], [23.384, -6.028, 19.952], [25.256, -4.47, 19.952], [27.127, -2.911, 19.952], [24.099, -2.444, 19.952], [26.412, -6.496, 19.952], [28.283, -4.937, 19.952], [30.154, -3.379, 19.952], [32.025, -1.821, 19.952], [29.439, -6.963, 19.952], [31.31, -5.405, 19.952], [33.181, -3.846, 19.952], [35.052, -2.288, 19.952], [34.337, -5.872, 19.952], [18.486, -7.119, 19.952], [17.687, -3.301, 21.97], [18.844, -5.327, 21.97], [20.715, -3.768, 21.97], [20.0, -7.353, 21.97], [21.871, -5.794, 21.97], [23.742, -4.236, 21.97], [25.613, -2.678, 21.97], [23.027, -7.82, 21.97], [24.898, -6.262, 21.97], [26.769, -4.704, 21.97], [28.64, -3.145, 21.97], [30.511, -1.587, 21.97], [27.925, -6.729, 21.97], [29.796, -5.171, 21.97], [31.668, -3.613, 21.97], [33.539, -2.054, 21.97], [32.824, -5.638, 21.97], [34.695, -4.08, 21.97]]}, "notes_on_the_results": {"known_limit": "There is no Hubbard U, and no spin unless the metal is a magnet, so the oxide's metal ions at the cut face may be poorly described. ", "warnings": ["Some of the ceramic's atoms have moments in the joined cell, so its bare slab was relaxed with spin too, from those moments. That lowered it by 0.18 J/m², with moments that ended at up to 1.61 μB. The work to part allows for this, though only roughly, since the two cells' moments needn't be arranged alike. The ceramic's surface energy doesn't."]}, "run_times": ["search of a film's placings with PET-MAD (160 atoms): 273 s on 16 vCPUs (AMD EPYC).", "r²SCAN+rVV10 relaxation of a slab, 3 runs (160 atoms): 557 to 5,426 s each on 60 vCPUs (AMD EPYC, Intel Xeon).", "r²SCAN+rVV10 relaxation of a slab, 6 runs (72 to 88 atoms): 212 to 2,710 s each on 16 vCPUs (AMD EPYC, Intel Xeon).", "r²SCAN+rVV10 relaxation of a slab (88 atoms): 10,016 s on 16 vCPUs (AMD EPYC)."]}